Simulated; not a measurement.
{"formula": "Sr2Fe3O3S2", "space_group": "Pbam", "property": "electronic permittivity and Born charges", "method": {"name": "HSE06 perturbation theory, with the ions held, on the structure from r²SCAN, in its magnetic order and averaged over that order's domains", "program": "dft", "known_error": "In our tests of HSE06 on 15 magnetic insulators, beside four in which it gave no value or didn't finish, the electronic permittivity was typically 6% from the measured one, and no crystal's mean error was much over 10%, except in two compounds of Eu, whose values were 20 and 51% too high."}, "notes": ["The indices and the reflectance, at normal incidence, hold well below the gap and above the vibrations, and the polarisability is by Clausius and Mossotti's relation. A single permittivity is a mean over directions, and the single index and the reflectance follow from the mean electronic permittivity. The principal indices are listed lowest first, and the birefringence is their spread.", "Tensors have x along a and y in the plane of a and b, and a Born tensor is that of the atom at its site's listed position, with a row for each direction of the field. An element's sites are numbered in the structure's order.", "The structure's stability wasn't tested in HSE06.", "The remaining notes are on the crystal's structure and ground state.", "r²SCAN can choose the wrong magnetic order, or give one to a crystal that really has none.", "r²SCAN puts the magnetic metals Cr, Fe and Co too low in energy beside many of their compounds, so this crystal's energy above the hull may be too high."], "caution": "Some of these results are doubtful; see the notes after them.", "structure": {"cell": {"a": 7.653, "b": 9.904, "c": 3.922}, "sites": [["Sr", "4g", 0.0909, 0.3417, 0], ["Fe", "2a", 0, 0, 0], ["Fe", "4h", 0.2469, 0.5851, 0.5], ["O", "2d", 0, 0.5, 0.5], ["O", "4g", 0.2325, 0.091, 0], ["S", "4h", 0.1008, 0.8404, 0.5]], "relaxed_in": "r²SCAN", "starting_structure": "a calculated one from the Open Quantum Materials Database"}, "values": {"electronic_permittivity": 5.36, "refractive_index": 2.31, "principal_refractive_indices": [2.298, 2.31, 2.334], "birefringence": 0.035, "reflectance_below_the_gap": 0.157, "electronic_polarisability_Å3_per_formula_unit": 21.0, "electronic_permittivity_tensor": [[5.28, 0, 0], [0, 5.45, 0], [0, 0, 5.34]], "born_charges_e": [{"site": "Sr", "mean": 2.61, "tensor": [[2.59, 0.08, 0], [0.22, 2.67, 0], [0, 0, 2.56]]}, {"site": "Fe1", "mean": 2.19, "tensor": [[2.27, 0.33, 0], [0.42, 1.81, 0], [0, 0, 2.49]]}, {"site": "Fe2", "mean": 2.35, "tensor": [[2.29, -0.13, 0], [-0.22, 2.0, 0], [0, 0, 2.75]]}, {"site": "O1", "mean": -2.6, "tensor": [[-3.14, -0.32, 0], [-0.32, -2.38, 0], [0, 0, -2.28]]}, {"site": "O2", "mean": -2.61, "tensor": [[-2.4, -0.32, 0], [-0.35, -2.11, 0], [0, 0, -3.3]]}, {"site": "S", "mean": -2.15, "tensor": [[-2.04, 0.13, 0], [0.17, -2.28, 0], [0, 0, -2.12]]}]}, "ground_state": {"method": "r²SCAN", "program": "dft", "energy_above_hull_meV_per_atom": 74, "magnetic_order": "antiferromagnetic"}, "notes_on_the_results": {"notes": ["Where the gap without exact exchange is narrow or closed, as it is here, HSE06's electronic permittivity can be far off.", "The remaining notes are on the crystal's structure and ground state.", "In its magnetic order, a distortion shifts atoms by up to 0.08 Å, which is averaged out in the structure that is given.", "Without a U, the gap in r²SCAN of a compound with moments on an open d shell can be several times too narrow."]}, "run_times": {"this_property": ["HSE06 single point (40 atoms, 18 k-points, spin-polarised): 3.9 min on 16 vCPUs (AMD EPYC).", "HSE06 DFPT permittivity and Born charges with their ground state (40 atoms, 18 k-points, spin-polarised): 2.3 h on 32 vCPUs (AMD EPYC).", "Together these used 75 vCPU-hours."]}}